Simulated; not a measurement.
{"formula": "SrRh2Ge2", "space_group": "I4/mmm", "property": "plasma frequency and Fermi velocity", "method": {"name": "r²SCAN", "program": "The DFT code and BoltzTraP2 26.3.1", "known_error": "In our tests on 28 metals, its plasma frequencies missed the measured ones by 13% in the median and were mostly too high, most of all in the magnets Fe and FeSn, at 1.7 and 2.6 times the measured."}, "notes": ["BoltzTraP2 interpolated the bands from 187 irreducible k-points. The sums over the Fermi surface are at 300 K, without spin–orbit coupling. The plasma frequency is Drude's, unscreened. All electrons are taken to have one mean free path λ, which isn't calculated. Correlations that make electrons heavier are left out."], "structure": {"cell": {"a": 4.19, "c": 10.864}, "sites": [["Sr", "2a", 0, 0, 0], ["Rh", "4d", 0, 0.5, 0.25], ["Ge", "4e", 0, 0, 0.3664]], "relaxed_in": "r²SCAN", "starting_structure": "a calculated one from the Materials Project"}, "values": {"plasma_frequency_eV": 4.08, "rms_fermi_velocity_1e5_m_per_s": 6.82, "resistivity_times_mean_free_path_1e-16_ohm_m2": 20.9, "lowest_plasma_frequency_eV": 3.58, "highest_plasma_frequency_eV": 4.94, "resistivity_times_mean_free_path_along_best_axis_1e-16_ohm_m2": 16.9, "resistivity_times_mean_free_path_along_worst_axis_1e-16_ohm_m2": 23.8}, "ground_state": {"method": "r²SCAN", "program": "dft", "energy_above_hull_meV_per_atom": 0, "magnetic_order": "none"}, "notes_on_the_results": {"notes": ["The plasma frequency is 3.58 eV in the ab plane and 4.94 along c, with a root mean square of 4.08.", "The resistivity times λ is 23.8 × 10⁻¹⁶ Ω m² in the ab plane and 16.9 along c, with a harmonic mean of 20.9."]}, "run_times": {"this_property": ["r²SCAN single point with band energies, 3 runs (5 atoms, 512 k-points): from 6 s (bands at 89 k-points) to 14 s (bands at 320 k-points) on 4 vCPUs (AMD EPYC), summing to 28 s.", "BoltzTraP2, band interpolation and Boltzmann transport, 2 runs (5 atoms, 5 bands): 6 s (89 irreducible k-points) and 7 s (187 irreducible k-points) on 4 vCPUs (AMD EPYC).", "Together these used 2.7 vCPU-minutes."]}}